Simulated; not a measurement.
{"formula": "RbTl2InBr6", "space_group": "R-3", "property": "effective masses", "method": {"name": "r²SCAN+rVV10 without spin–orbit coupling or phonons, as the bare bands' conductivity masses, averaged over each edge's carriers at 300 K", "program": "The DFT code and BoltzTraP2 26.3.1"}, "notes": ["A carrier's mass is the harmonic mean over directions.", "The distance to the next band is the least at one k-point, among the states within 0.1 eV of the edge.", "Spin–orbit coupling on its heavy atoms can change the masses markedly.", "Coordinates of k are in the reciprocal axes of the conventional cell.", "The remaining notes are on the crystal's structure and ground state.", "Without spin–orbit coupling, the gap in r²SCAN+rVV10 of a halide of Tl or Pb is typically about 10% too narrow."], "caution": "Some of these results are doubtful; see the notes after them.", "structure": {"cell": {"a": 8.436, "c": 17.702}, "sites": [["Rb", "3a", 0, 0, 0], ["Tl", "6c", 0, 0, 0.2701], ["In", "3b", 0, 0, 0.5], ["Br", "18f", 0.0308, 0.2732, 0.5878]], "relaxed_in": "r²SCAN+rVV10", "starting_structure": "a calculated one from the Alexandria database"}, "values": {"electron_mass_mₑ": 3.8, "electron_masses_by_direction_mₑ": {"in the ab plane": 6.3, "along c": 2.1}, "electron_density_of_states_mass_mₑ": 5.0, "effective_density_of_conduction_states_at_300_K_per_cm3": 2.8e+20, "conduction_bottom_at": "Γ", "distance_to_the_next_conduction_band_eV": 0.96, "hole_mass_mₑ": 1.9, "hole_masses_by_direction_mₑ": {"in the ab plane": 1.4, "along c": 6.5}, "hole_density_of_states_mass_mₑ": 2.2, "effective_density_of_valence_states_at_300_K_per_cm3": 8e+19, "valence_top_at": "zone-boundary point k = (0, 0, 1.5)", "distance_to_the_next_valence_band_eV": 0.21}, "ground_state": {"method": "r²SCAN+rVV10", "program": "dft", "energy_above_hull_meV_per_atom": 49, "magnetic_order": "none"}, "notes_on_the_results": {"notes": ["The remaining notes are on the crystal's structure and ground state.", "The crystal's relaxation began in space group R3 with 10 atoms in the primitive cell, and ended within 0.03 Å of the higher symmetry of space group R-3."], "on_the_method": {"known_error": "We have no test on bands as narrow as its electrons', whose masses depend strongly on the functional, and whose real carriers often hop as small polarons, while in our tests the holes' masses of nine semiconductors were 13% off HSE06's."}}, "run_times": {"this_property": ["r²SCAN+rVV10 single point with band energies (10 atoms, 3×3×3 k-mesh, bands at 30 k-points): 18 s on 4 vCPUs (Intel Xeon).", "r²SCAN+rVV10 single point with band energies, 4 runs (10 atoms, 3×3×3 k-mesh): from 5 s (bands at 119 k-points) to 33 s (bands at 320 k-points) on 16 vCPUs, summing to 93 s.", "BoltzTraP2, band interpolation and Boltzmann transport (10 atoms, 3 bands, 331 irreducible k-points): 3 s on 4 vCPUs (AMD EPYC).", "Together these used 26 vCPU-minutes."]}}